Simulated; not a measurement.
{"formula": "Rb6Pd3Br4Cl8", "space_group": "Amm2", "property": "refractive index and optical absorption", "method": {"name": "r²SCAN+rVV10 by independent particles, moved to HSE06's gap, without excitons, local fields, phonons or spin–orbit coupling", "program": "dft", "known_error": "In our tests on 54 crystals with direct gaps over 1.2 eV, it missed the refractive index measured below the gap by 3% on average, while Abbe numbers were about a quarter too high, and absorption near the edge was often only half the measured."}, "notes": ["If this gap lies between the filled and the empty d levels of Pd, excitations within that shell can absorb light far below it.", "The onsets share the error of HSE06's gap. We have no test on such crystals, and in our tests on nine compounds of Pd, Pt or Ir without moments, none an oxide, fluoride or chloride, HSE06 missed the measured gap by 0.3 eV on average, either way.", "Coordinates of k are in the reciprocal axes of the conventional cell.", "The remaining notes are on the crystal's structure and ground state.", "In our tests on compounds of Rh, Ir, Pd, Pt or Au with oxygen or a halogen, the gap in r²SCAN+rVV10 was typically 30 to 50% narrower than HSE06's, which may itself be too wide."], "structure": {"cell": {"a": 4.326, "b": 31.913, "c": 9.927}, "sites": [["Rb", "4d", 0, 0.0843, 0.0009], ["Rb", "4d", 0, 0.0858, 0.5], ["Rb", "4d", 0, 0.2448, 0.4893], ["Pd", "2b", 0.5, 0, 0.2509], ["Pd", "4e", 0.5, 0.1674, 0.7468], ["Br", "2b", 0.5, 0, 0.0029], ["Br", "2b", 0.5, 0, 0.4984], ["Br", "4e", 0.5, 0.1692, 0.993], ["Cl", "4e", 0.5, 0.0727, 0.2507], ["Cl", "4e", 0.5, 0.0949, 0.751], ["Cl", "4e", 0.5, 0.1658, 0.5115], ["Cl", "4e", 0.5, 0.2401, 0.7415]], "relaxed_in": "r²SCAN+rVV10", "starting_structure": "a guess, made by putting other elements into another crystal's structure, and relaxing or resizing it with learned potentials"}, "values": {"refractive_index_at_long_wavelengths": 1.74, "electronic_permittivity": 3.04, "refractive_index_at_589_nm": 1.79, "refractive_index_at_589_nm_by_polarisation": {"along a": 1.62, "along b": 1.84, "along c": 1.9}, "birefringence_at_long_wavelengths": 0.231, "birefringence_at_589_nm": 0.279, "abbe_number": 21, "onset_of_direct_absorption_at_1_per_μm_eV": 3.86, "onset_above_band_gap_eV": 1.1, "onset_of_direct_absorption_at_10_per_μm_eV": 4.23, "direct_absorption_at_589_nm_per_μm": 0, "efficiency_of_an_ideal_solar_cell_0.5_μm_thick_by_direct_absorption_percent": 0.7}, "ground_state": {"method": "r²SCAN+rVV10", "program": "dft", "energy_above_hull_meV_per_atom": 1, "magnetic_order": "none"}, "notes_on_the_results": {"notes": ["Every transition is moved up by 1.21 eV, which makes the least direct gap 2.76 eV, as in HSE06. That is also its band gap.", "The transition across r²SCAN+rVV10's least direct gap, at the zone-boundary point k = (0, 1, 0), is forbidden or nearly so: its Kane energy 2|p|²/m is under 0.01 eV. The first transition at that point whose mean Kane energy is 1 eV or more lies 1.90 eV higher.", "Direct absorption that is under 1 per μm, but can still matter in a thick piece, begins at the least direct gap of 2.76 eV.", "Some polarisation reaches 1 per μm at 3.52 eV, and at 5.98 eV all of them do, a spread of 2.47 eV. By axis, it is first reached at 5.98 eV along a, 3.52 eV along b and 4.02 eV along c. In between, the strongest absorption falls back to 1.9 per μm, at 3.78 eV.", "Up to 10 eV, the mean ε₂, smoothed by 0.1 eV, has peaks of 3.4 at 4.7 eV and 3.4 at 5.8 eV.", "Sunlight (AM1.5G) offers 3.4 mA/cm² above the band gap of 2.76 eV, of which a film 500 nm thick on a mirror, with no reflection at its front, absorbs 0.3. With only the radiative loss of a perfect absorber with that gap, a film's efficiency would be 0.7%."]}, "run_times": {"this_property": ["HSE06 single point with band energies (21 atoms, 18 k-points, bands at 4 k-points): 46 s on 32 vCPUs (Intel Xeon).", "r²SCAN+rVV10 single point with independent-particle optics (21 atoms, 24 k-points, 12-point k-mesh for the optics, 229 bands, k·p interpolation between the k-points): 4.1 min on 4 vCPUs (Intel Xeon).", "r²SCAN+rVV10 single point with independent-particle optics (21 atoms, 24 k-points, 1 k-point for the optics, 56 empty bands): 2.7 min on 4 vCPUs (Intel Xeon).", "Together these used 52 vCPU-minutes."]}}